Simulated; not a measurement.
{"subject": "A step of wet etching: the Si–O bond of Si–OH at a corner of the cage Si₄O₆, whose other corners bear H, attacked in water by HF, with 3 further water molecules", "context": "The cluster is a free molecule that stands for one site of SiO₂, with no lattice to hold it. The etchant is met in dilute HF. Clusters and etchants are crossed systematically, so this needn't be a workable etch, and one step's rate isn't a film's etch rate.", "cluster_smiles": "O1[SiH]2O[SiH]3O[SiH]1O[Si:1]([OH:2])(O2)O3", "etchant_smiles": "[FH:3]", "numbered_atoms": "1 is the centre, 2 leaves it, and 3 or an atom like it attacks. Protons on N, O, S and halogens are free to move, so the names are of the starting forms.", "total_charge": 0, "method": {"search": "A learned potential (OrbMol-v2), with a correction for the solvent that we fitted to DFT, searched at random for the complexes, intermediates and saddles, with protons passing directly or by way of the other molecules. It kept only paths on which the named etchant breaks the named bond, though a water may bind the centre too, and which leave the cluster's other bonds whole. So an attack by another of the molecules, on another bond or on a capping group may be faster. Most of that search ran on a quicker network that we taught to copy the potential, which then refined the lowest. All structures are closed shells, so no path by way of radicals, or of the solid's own electrons and holes, was searched.", "structures_and_vibrations": "B3LYP-D4 in PySCF, in a C-PCM continuum of water with SMD's radii (but at least 2 Å for metals), then converged the lowest candidates, followed each saddle downhill to both its ends by relaxations in short steps, and gave the vibrations, by differences of its forces. Its basis is def2-SVP on H to F, and def2-TZVP on heavier atoms without the main groups' f functions, with diffuse functions on N, chalcogens and halogens. Every structure, vibration and energy here is from DFT or beyond. ", "energies": "Final energies are single points by PySCF, in the def2-TZVPD basis with density fitting, in SMD's continuum of water at 25 °C, with SMD18's radii for Br and I and at least 2 Å for each metal. Elements past Kr have def2's scalar-relativistic core potentials, and there is no other relativity, no spin–orbit coupling and no counterpoise correction. The second continuum is C-PCM, with 1.2 times the van der Waals radii (1.32 Å for H, and at least 2.4 Å for metals) and no surface tensions. The values in a vacuum are on the same structures. There most ions with two or more negative charges don't bind their last electrons, which only the basis holds in. CCSD(T) is a composite estimate of its basis limit in a vacuum, with ωB97M-V's solvation energy added: Hartree–Fock in quadruple zeta, MP2's correlation extrapolated from triple and quadruple zeta (both by PySCF), and Psi4's DLPNO-CCSD(T) less its local MP2 in triple zeta, with its normal cut-offs, but for a tight one on pairs and looser ones on triples. The bases are jun-cc-pV(n+d)Z for H, B to F and Al to Cl, cc-pwCVnZ for the d block, and aug-cc-pwCVnZ less its highest diffuse shell for the heavier p block, with core potentials from Cu on. The d block's outer cores and the heavier p block's d shells are correlated, and other cores are frozen. On 14 small reactions of ours, the local approximation was 0.014 eV (0.6% of their mean size) from canonical CCSD(T) on average, and at most 0.04 eV (3%), and bound every complex a little too weakly.", "charges_and_bond_orders": "Charges, Wiberg's bond orders (both in intrinsic atomic orbitals) and frontier levels are ωB97M-V's in SMD. Atoms are numbered by their lines in that point's own structure, and angles are in degrees.", "free_energies": "A free energy adds to each method's energy the zero-point and thermal terms of a rigid rotor and harmonic oscillator, with Grimme's free-rotor entropy for soft modes, at 1 mol/L. Each state is the lowest arrangement that was found for it, with no symmetry number or entropy of conformers, so values are for one bond. Changes of conformer and of hydrogen bonds, the moves of protons away from an intermediate's centre or within the reactants' and products' complexes, and a metal's uptake of water are all taken to be fast.", "barriers_and_rates": "The barrier is the largest rise in free energy along the path, from the separate reactants, their complex, or any intermediate that is reached before that rise's top. B3LYP-D4, with estimated thermal terms, judges which minima off the path are so reached. But where such a minimum seemed deep enough to raise the barrier, and its way in lay within about 30 kJ/mol of that top, ωB97M-V at 25 °C settles it for all methods. Every method's barrier is along the path that is lowest by ωB97M-V, which needn't be its own lowest. Rates are Eyring's, with no tunnelling or recrossing. The continuum is that of pure water at 25 °C at every temperature, which is a rough stand-in for a hot or concentrated bath, and its own entropy is counted in the energy. Bringing molecules together costs a gas's entropy here, so a barrier from the separate reactants probably grows too fast with temperature, by roughly 15 kJ/mol in 100 K, and these rates give no reliable activation energy."}, "known_errors": "These calculations missed their check against measurements, in every method. On 31 measured rates of molecules in water, ωB97M-V's barriers are 13 kJ/mol (17%) off on average, which is over a hundredfold in rate. It orders 49 of 53 clearly different pairs of molecules' rates rightly, but its differences are about as far off as the measured ones are large. Against 19 etch rates of Si, Ge and their compounds, each taken as one site's barrier, it's 27 kJ/mol (30%) off, and orders only 16 of 21 clear pairs rightly, so it doesn't predict selectivities. Its 22 activation energies are 30 kJ/mol (51%) too low on average. No molecule tested an oxidation, fluoride's attack on Si, or any bond of Si or Ge but Si–O, and nothing tested HfO₂, ZrO₂, a low-k film or any III–V compound but AlN. For Si–O bonds, ωB97M-V's barriers are 13 kJ/mol (19%) too high on average for four methylsiloxanes with H₃O⁺ and OH⁻, but 30 (30%) too low against six etch rates of silica. In our own tests, three new searches in place of the one, with an earlier and less thorough way of following them up, moved 102 barriers by 4 kJ/mol (6%) on average, 13 of them by over 10, and by at most 26. Converging and vibrating the structures again in a triple-zeta basis on every atom moved 21 smaller cases' barriers by 1.2 kJ/mol (1.4%) on average, and by at most 4. The forces leave out the grid's response. Adding it, on a finer grid, moved 34 structures' free energies by 0.3 kJ/mol on average (0.4% of a typical barrier), and by at most 3.", "separate_reactants": {"about": "The zero of every level is the cluster alone at 1 mol/L, and the etchant together with its waters at 1 mol/L, each in the continuum.", "cluster": {"centre": "Si2", "centre's_charge": 1.95, "centre's_neighbours": [{"atoms": "Si2–O1", "group": "OH, which leaves", "length_ang": 1.6, "bond_order": 0.84, "charge": -0.88, "hydrogen_bonds_accepted": 0}, {"atoms": "Si2–O3", "group": "O(Si)", "length_ang": 1.649, "bond_order": 0.7, "charge": -1.01, "hydrogen_bonds_accepted": 0, "angle_from_the_leaving_atom": 110}, {"atoms": "Si2–O10", "group": "O(Si)", "length_ang": 1.654, "bond_order": 0.69, "charge": -1.02, "hydrogen_bonds_accepted": 0, "angle_from_the_leaving_atom": 115}, {"atoms": "Si2–O11", "group": "O(Si)", "length_ang": 1.654, "bond_order": 0.69, "charge": -1.02, "hydrogen_bonds_accepted": 0, "angle_from_the_leaving_atom": 115}], "highest_filled_eV": -12.014, "lowest_empty_eV": 0.717}, "etchant_with_its_waters": {"molecules": "HF + 3 H₂O", "highest_filled_eV": -11.694}}, "mechanism": "associative: the centre takes a new group, and the bond breaks afterwards", "lowest_path_found": [{"point": "the reactants' complex", "molecules": "Si₄H₄O₇ + HF + 3 H₂O", "free_energy_at_25_C_kJ_per_mol": {"ωB97M-V": 22.3, "PBE0-D3(BJ)": 18.6, "r²SCAN-D4": 17.8, "LC-ωPBE-D3(BJ)": 22.8, "ωB97M-V in C-PCM": 24.2}, "energy_without_thermal_terms_by_ωB97M-V_kJ_per_mol": -34.5, "centre": "Si8", "centre's_charge": 1.93, "centre's_neighbours": [{"atoms": "Si8–O9", "group": "OH, which leaves", "length_ang": 1.588, "bond_order": 0.88, "charge": -0.91, "hydrogen_bonds_accepted": 0}, {"atoms": "Si8–O7", "group": "O(Si)", "length_ang": 1.669, "bond_order": 0.66, "charge": -1.01, "hydrogen_bonds_accepted": 1, "angle_from_the_leaving_atom": 115}, {"atoms": "Si8–O10", "group": "O(Si)", "length_ang": 1.657, "bond_order": 0.68, "charge": -1.02, "hydrogen_bonds_accepted": 0, "angle_from_the_leaving_atom": 115}, {"atoms": "Si8–O11", "group": "O(Si)", "length_ang": 1.651, "bond_order": 0.7, "charge": -1.01, "hydrogen_bonds_accepted": 0, "angle_from_the_leaving_atom": 112}]}, {"point": "saddle 1", "what": "Between the two ends of its descents, Si8–F12 forms.", "unstable_mode_per_cm": "179i", "that_mode_mostly_changes": ["Si8–F12"], "free_energy_at_25_C_kJ_per_mol": {"ωB97M-V": 44.8, "PBE0-D3(BJ)": 45.7, "r²SCAN-D4": 39.7, "LC-ωPBE-D3(BJ)": 46.4, "ωB97M-V in C-PCM": 50.8}, "energy_without_thermal_terms_by_ωB97M-V_kJ_per_mol": -13.2, "centre": "Si8", "centre's_charge": 1.91, "centre's_neighbours": [{"atoms": "Si8–O9", "group": "OH, which leaves", "length_ang": 1.616, "bond_order": 0.82, "charge": -0.88, "hydrogen_bonds_accepted": 0}, {"atoms": "Si8–O7", "group": "O(Si)", "length_ang": 1.689, "bond_order": 0.64, "charge": -1.02, "hydrogen_bonds_accepted": 0, "angle_from_the_leaving_atom": 100}, {"atoms": "Si8–O10", "group": "O(Si)", "length_ang": 1.669, "bond_order": 0.66, "charge": -1.0, "hydrogen_bonds_accepted": 1, "angle_from_the_leaving_atom": 121}, {"atoms": "Si8–O11", "group": "O(Si)", "length_ang": 1.662, "bond_order": 0.68, "charge": -1.01, "hydrogen_bonds_accepted": 0, "angle_from_the_leaving_atom": 122}, {"atoms": "Si8–F12", "group": "F", "length_ang": 2.341, "bond_order": 0.17, "charge": -0.63, "hydrogen_bonds_accepted": 1, "angle_from_the_leaving_atom": 76}]}, {"point": "intermediate 1", "what": "an adduct", "molecules": "Si₄H₄O₇F⁻ + H₃O⁺ + 2 H₂O", "free_energy_at_25_C_kJ_per_mol": {"ωB97M-V": 26.0, "PBE0-D3(BJ)": 26.5, "r²SCAN-D4": 19.1, "LC-ωPBE-D3(BJ)": 28.7, "ωB97M-V in C-PCM": 38.3}, "energy_without_thermal_terms_by_ωB97M-V_kJ_per_mol": -43.0, "centre": "Si8", "centre's_charge": 1.9, "centre's_neighbours": [{"atoms": "Si8–O9", "group": "OH, which leaves", "length_ang": 1.687, "bond_order": 0.69, "charge": -0.84, "hydrogen_bonds_accepted": 1}, {"atoms": "Si8–O7", "group": "O(Si)", "length_ang": 1.785, "bond_order": 0.54, "charge": -1.04, "hydrogen_bonds_accepted": 0, "angle_from_the_leaving_atom": 88}, {"atoms": "Si8–O10", "group": "O(Si)", "length_ang": 1.708, "bond_order": 0.61, "charge": -1.01, "hydrogen_bonds_accepted": 1, "angle_from_the_leaving_atom": 121}, {"atoms": "Si8–O11", "group": "O(Si)", "length_ang": 1.695, "bond_order": 0.65, "charge": -1.01, "hydrogen_bonds_accepted": 0, "angle_from_the_leaving_atom": 130}, {"atoms": "Si8–F12", "group": "F", "length_ang": 1.715, "bond_order": 0.49, "charge": -0.61, "hydrogen_bonds_accepted": 1, "angle_from_the_leaving_atom": 86}]}, {"point": "saddle 2", "what": "Between the two ends of its descents, H22 moves from O13 to O9.", "unstable_mode_per_cm": "502i", "that_mode_mostly_changes": ["O13–H22", "O9–H22"], "free_energy_at_25_C_kJ_per_mol": {"ωB97M-V": 29.2, "PBE0-D3(BJ)": 27.8, "r²SCAN-D4": 21.1, "LC-ωPBE-D3(BJ)": 28.6, "ωB97M-V in C-PCM": 34.7}, "energy_without_thermal_terms_by_ωB97M-V_kJ_per_mol": -26.9, "centre": "Si8", "centre's_charge": 1.93, "centre's_neighbours": [{"atoms": "Si8–O9", "group": "OH₂, which leaves", "length_ang": 1.788, "bond_order": 0.52, "charge": -0.76, "hydrogen_bonds_accepted": 0}, {"atoms": "Si8–O7", "group": "O(Si)", "length_ang": 1.713, "bond_order": 0.61, "charge": -1.01, "hydrogen_bonds_accepted": 1, "angle_from_the_leaving_atom": 86}, {"atoms": "Si8–O10", "group": "O(Si)", "length_ang": 1.754, "bond_order": 0.58, "charge": -1.02, "hydrogen_bonds_accepted": 0, "angle_from_the_leaving_atom": 169}, {"atoms": "Si8–O11", "group": "O(Si)", "length_ang": 1.684, "bond_order": 0.64, "charge": -1.02, "hydrogen_bonds_accepted": 0, "angle_from_the_leaving_atom": 95}, {"atoms": "Si8–F12", "group": "F", "length_ang": 1.642, "bond_order": 0.6, "charge": -0.59, "hydrogen_bonds_accepted": 0, "angle_from_the_leaving_atom": 86}], "other_changing_bonds": [{"atoms": "O9–H22", "length_ang": 1.193, "bond_order": 0.43}, {"atoms": "O13–H22", "length_ang": 1.218, "bond_order": 0.41}]}, {"point": "intermediate 2", "what": "an adduct", "molecules": "Si₄H₅O₇F + 3 H₂O", "free_energy_at_25_C_kJ_per_mol": {"ωB97M-V": 18.4, "PBE0-D3(BJ)": 20.8, "r²SCAN-D4": 16.5, "LC-ωPBE-D3(BJ)": 19.5, "ωB97M-V in C-PCM": 23.7}, "energy_without_thermal_terms_by_ωB97M-V_kJ_per_mol": -41.8, "centre": "Si8", "centre's_charge": 1.93, "centre's_neighbours": [{"atoms": "Si8–O9", "group": "OH₂, which leaves", "length_ang": 1.846, "bond_order": 0.45, "charge": -0.71, "hydrogen_bonds_accepted": 0}, {"atoms": "Si8–O7", "group": "O(Si)", "length_ang": 1.743, "bond_order": 0.59, "charge": -1.02, "hydrogen_bonds_accepted": 0, "angle_from_the_leaving_atom": 172}, {"atoms": "Si8–O10", "group": "O(Si)", "length_ang": 1.684, "bond_order": 0.65, "charge": -1.02, "hydrogen_bonds_accepted": 0, "angle_from_the_leaving_atom": 87}, {"atoms": "Si8–O11", "group": "O(Si)", "length_ang": 1.693, "bond_order": 0.62, "charge": -1.01, "hydrogen_bonds_accepted": 1, "angle_from_the_leaving_atom": 92}, {"atoms": "Si8–F12", "group": "F", "length_ang": 1.627, "bond_order": 0.62, "charge": -0.58, "hydrogen_bonds_accepted": 0, "angle_from_the_leaving_atom": 84}]}, {"point": "saddle 3", "what": "Between the two ends of its descents, Si8–O9 breaks.", "unstable_mode_per_cm": "78i", "that_mode_mostly_changes": ["Si8–O9"], "free_energy_at_25_C_kJ_per_mol": {"ωB97M-V": 37.0, "PBE0-D3(BJ)": 43.0, "r²SCAN-D4": 38.4, "LC-ωPBE-D3(BJ)": 44.0, "ωB97M-V in C-PCM": 38.0}, "energy_without_thermal_terms_by_ωB97M-V_kJ_per_mol": -24.2, "centre": "Si8", "centre's_charge": 1.97, "centre's_neighbours": [{"atoms": "Si8–O9", "group": "OH₂, which leaves", "length_ang": 2.53, "bond_order": 0.13, "charge": -0.73, "hydrogen_bonds_accepted": 1}, {"atoms": "Si8–O7", "group": "O(Si)", "length_ang": 1.644, "bond_order": 0.7, "charge": -1.01, "hydrogen_bonds_accepted": 0, "angle_from_the_leaving_atom": 77}, {"atoms": "Si8–O10", "group": "O(Si)", "length_ang": 1.646, "bond_order": 0.7, "charge": -1.01, "hydrogen_bonds_accepted": 0, "angle_from_the_leaving_atom": 80}, {"atoms": "Si8–O11", "group": "O(Si)", "length_ang": 1.67, "bond_order": 0.67, "charge": -1.02, "hydrogen_bonds_accepted": 0, "angle_from_the_leaving_atom": 177}, {"atoms": "Si8–F12", "group": "F", "length_ang": 1.58, "bond_order": 0.68, "charge": -0.55, "hydrogen_bonds_accepted": 0, "angle_from_the_leaving_atom": 75}]}, {"point": "the products' complex", "molecules": "Si₄H₃O₆F + 4 H₂O", "free_energy_at_25_C_kJ_per_mol": {"ωB97M-V": 26.5, "PBE0-D3(BJ)": 33.1, "r²SCAN-D4": 28.1, "LC-ωPBE-D3(BJ)": 33.9, "ωB97M-V in C-PCM": 24.6}, "energy_without_thermal_terms_by_ωB97M-V_kJ_per_mol": -27.4, "centre": "Si8", "centre's_charge": 2.0, "centre's_neighbours": [{"atoms": "Si8–O9", "group": "OH₂, which leaves", "length_ang": 4.21, "bond_order": 0, "charge": -0.77, "hydrogen_bonds_accepted": 1}, {"atoms": "Si8–O7", "group": "O(Si)", "length_ang": 1.634, "bond_order": 0.72, "charge": -1.01, "hydrogen_bonds_accepted": 0}, {"atoms": "Si8–O10", "group": "O(Si)", "length_ang": 1.635, "bond_order": 0.72, "charge": -1.01, "hydrogen_bonds_accepted": 0}, {"atoms": "Si8–O11", "group": "O(Si)", "length_ang": 1.64, "bond_order": 0.72, "charge": -1.01, "hydrogen_bonds_accepted": 0}, {"atoms": "Si8–F12", "group": "F", "length_ang": 1.575, "bond_order": 0.69, "charge": -0.54, "hydrogen_bonds_accepted": 0}]}], "barrier": {"at_25_C_kJ_per_mol": {"ωB97M-V": 44.8, "PBE0-D3(BJ)": 45.7, "r²SCAN-D4": 39.7, "LC-ωPBE-D3(BJ)": 46.4, "ωB97M-V in C-PCM": 50.8}, "range_over_the_methods_kJ_per_mol": 11.1, "that_range_as_percent_of_ωB97M-V's_barrier": 25, "by_ωB97M-V_it_runs": "from the separate reactants to saddle 1", "its_parts_by_ωB97M-V_kJ_per_mol": {"energy_in_a_vacuum": -12.0, "the_continuum": -1.2, "zero_point_energy": 5.2, "thermal_enthalpy": -0.2, "minus_T_times_entropy": 53.0}, "the_same_rise_by_the_structures'_B3LYP-D4_kJ_per_mol": 36.5}, "rates": [{"celsius": 25, "barrier_by_ωB97M-V_kJ_per_mol": 44.8, "log10_of_the_rate_per_second_with_1_mol_per_L_of_etchant": {"ωB97M-V": 5.0, "PBE0-D3(BJ)": 4.8, "r²SCAN-D4": 5.8, "LC-ωPBE-D3(BJ)": 4.7, "ωB97M-V in C-PCM": 3.9}, "log10_of_the_dilute_rate_constant_from_the_separate_reactants_by_ωB97M-V_L_per_mol_s": 5.0}, {"celsius": 80, "barrier_by_ωB97M-V_kJ_per_mol": 55.2, "log10_of_the_rate_per_second_with_1_mol_per_L_of_etchant": {"ωB97M-V": 4.7, "PBE0-D3(BJ)": 4.6, "r²SCAN-D4": 5.5, "LC-ωPBE-D3(BJ)": 4.5, "ωB97M-V in C-PCM": 3.8}}], "net_reaction": {"about": "That bond's reaction with the neutral reagent, between separate molecules in the continuum with no explicit water, each at 1 mol/L but for water, which is pure. Against eight measured equilibria, ωB97M-V's net reactions are 28 kJ/mol (109%) too favourable for the four in which HF replaces a borate's OH, and 6 (47%) off on average for the rest. Against the NBS tables (Wagman et al., J. Phys. Chem. Ref. Data 11, Suppl. 2, 1982), ωB97M-V in SMD hydrates a lone HF 14 kJ/mol (43%) too weakly, and a water 4 kJ/mol (16%) too strongly, which by itself makes the side with HF too high.", "smiles": "F + O[Si]12O[SiH]3O[SiH](O[SiH](O3)O1)O2 >> F[Si]12O[SiH]3O[SiH](O[SiH](O3)O1)O2 + O", "free_energy_at_25_C_kJ_per_mol": {"ωB97M-V": -17.4, "PBE0-D3(BJ)": -16.5, "r²SCAN-D4": -19.9, "LC-ωPBE-D3(BJ)": -15.6, "CCSD(T)": -19.1, "ωB97M-V in C-PCM": -15.6}, "energy_without_thermal_terms_by_ωB97M-V_kJ_per_mol": -26.4}, "starts_in_the_search": 9503, "series": ["Si–OH on a siloxane cage, in which what changes is the cage", "Si–OH at a corner of the cage Si₄O₆, whose other corners bear H with each etchant"], "structures_ang": {"the separate cluster": ["O -0.024 -1.476 2.688", "Si -0.026 -0.721 1.277", "O 0.973 0.590 1.333", "Si 1.116 1.520 -0.035", "O 1.568 0.453 -1.224", "Si 0.613 -0.879 -1.489", "O -0.903 -0.265 -1.765", "Si -1.562 0.739 -0.619", "O -0.441 1.946 -0.420", "O -1.494 -0.132 0.792", "O 0.506 -1.619 -0.007", "H -0.549 -2.275 2.850", "H 2.018 2.651 0.117", "H 1.099 -1.751 -2.548", "H -2.894 1.219 -0.951"], "the reactants' complex": ["O -1.604 0.993 1.480", "Si -2.459 0.030 0.432", "O -3.026 -1.215 1.376", "Si -1.927 -2.098 2.251", "O -1.105 -0.973 3.154", "Si -0.387 0.295 2.363", "O 0.599 -0.420 1.231", "Si -0.077 -1.516 0.169", "O 0.954 -2.181 -0.839", "O -1.314 -0.669 -0.537", "O -0.820 -2.629 1.136", "F 0.083 0.905 -3.412", "O 2.380 1.257 -0.255", "O 0.170 2.304 -1.435", "O 2.250 -0.553 -2.385", "H -3.502 0.737 -0.295", "H -2.523 -3.164 3.041", "H 0.312 1.221 3.240", "H 2.000 0.702 0.454", "H 0.270 3.245 -1.647", "H 3.101 1.764 0.149", "H 2.495 0.128 -1.719", "H 1.000 2.039 -0.960", "H 0.099 1.515 -2.599", "H 1.549 -0.122 -2.914", "H 1.484 -1.594 -1.480"], "saddle 1": ["O 2.677 -0.565 1.033", "Si 1.115 -0.074 1.256", "O 1.044 1.459 0.603", "Si 1.553 1.662 -0.976", "O 3.083 1.030 -1.010", "Si 3.254 -0.554 -0.529", "O 2.150 -1.398 -1.400", "Si 0.515 -0.976 -1.401", "O -0.077 -2.115 -2.383", "O 0.200 -1.005 0.238", "O 0.622 0.621 -1.848", "F -1.766 -0.466 -1.528", "O -2.825 0.286 0.438", "O -1.580 2.433 1.340", "O -2.035 -1.822 1.832", "H 0.670 -0.123 2.640", "H 1.477 3.045 -1.422", "H 4.622 -1.043 -0.639", "H -1.037 -2.045 -2.513", "H -2.315 -0.043 -0.517", "H -2.634 -0.460 1.080", "H -2.364 1.112 0.785", "H -0.641 2.329 1.091", "H -1.870 3.250 0.904", "H -1.267 -1.919 1.237", "H -2.572 -2.617 1.691"], "intermediate 1": ["O -1.865 1.904 -1.724", "Si -1.905 1.629 -0.090", "O -3.140 0.539 0.125", "Si -3.117 -0.882 -0.745", "O -2.998 -0.398 -2.328", "Si -1.657 0.538 -2.662", "O -0.393 -0.248 -2.024", "Si -0.232 -0.757 -0.320", "O 1.337 -1.265 -0.675", "O -0.523 0.815 0.281", "O -1.699 -1.606 -0.362", "F 0.050 -1.346 1.265", "O 1.912 1.996 1.065", "O 2.187 -1.403 2.961", "O 3.153 -0.238 0.901", "H -2.080 2.848 0.690", "H -4.288 -1.712 -0.494", "H -1.553 0.862 -4.082", "H 1.563 -1.116 -1.607", "H 1.333 -1.524 2.493", "H 1.012 1.696 0.801", "H 2.169 2.655 0.401", "H 2.914 -0.706 1.785", "H 2.516 -2.298 3.142", "H 2.547 -0.694 0.226", "H 2.758 0.713 0.976"], "saddle 2": ["O 0.910 -1.585 2.368", "Si -0.696 -2.012 2.530", "O -0.982 -2.995 1.211", "Si -0.790 -2.280 -0.268", "O 0.783 -1.711 -0.263", "Si 1.256 -0.725 1.001", "O 0.214 0.547 0.959", "Si -1.478 0.329 0.812", "O -1.421 1.603 -0.440", "O -1.542 -0.655 2.263", "O -1.725 -0.934 -0.275", "F -2.835 1.086 1.342", "O 0.397 1.947 -1.983", "O 1.779 2.783 0.169", "O 1.451 -0.383 -2.735", "H -0.965 -2.689 3.794", "H -1.047 -3.182 -1.384", "H 2.655 -0.330 0.900", "H 0.997 -0.793 -3.488", "H 1.059 2.343 -1.354", "H 1.544 3.675 0.467", "H -0.543 1.734 -1.238", "H 1.172 2.182 0.648", "H 0.783 1.075 -2.293", "H 1.289 -0.984 -1.981", "H -2.264 1.955 -0.761"], "intermediate 2": ["O 2.723 -0.927 2.130", "Si 2.452 0.434 1.223", "O 1.089 1.121 1.888", "Si -0.281 0.195 2.039", "O 0.204 -1.155 2.865", "Si 1.455 -2.010 2.166", "O 1.018 -2.231 0.616", "Si 0.565 -0.962 -0.489", "O 0.170 0.230 -1.841", "O 1.986 -0.087 -0.264", "O -0.637 -0.304 0.506", "F 0.170 -2.086 -1.596", "O -3.280 -0.378 -0.498", "O -2.160 -0.001 -2.948", "O 0.434 2.759 -1.180", "H 3.590 1.343 1.196", "H -1.384 0.901 2.678", "H 1.779 -3.224 2.906", "H 0.280 1.201 -1.595", "H -2.263 -0.798 -3.491", "H -2.409 -0.320 -0.051", "H -3.779 0.389 -0.180", "H -2.698 -0.163 -2.130", "H -0.720 0.122 -2.324", "H 1.319 3.086 -1.411", "H 0.378 2.865 -0.216"], "saddle 3": ["O 0.667 1.012 1.724", "Si 2.246 0.897 1.216", "O 2.637 2.417 0.689", "Si 1.665 3.098 -0.476", "O 0.146 3.091 0.198", "Si -0.470 1.631 0.679", "O -0.372 0.662 -0.662", "Si 1.109 0.417 -1.334", "O 0.298 -1.941 -0.904", "O 2.170 -0.030 -0.159", "O 1.601 1.973 -1.683", "F 1.197 -0.305 -2.737", "O -0.441 -1.994 1.712", "O -2.318 -1.763 -1.732", "O -3.008 -1.443 0.918", "H 3.149 0.367 2.226", "H 2.107 4.416 -0.907", "H -1.807 1.708 1.247", "H 0.912 -2.655 -1.129", "H 0.127 -2.019 0.072", "H -1.385 -1.760 1.525", "H -0.076 -1.217 2.165", "H -1.360 -1.914 -1.549", "H -2.643 -2.599 -2.100", "H -2.852 -1.520 -0.057", "H -3.297 -0.529 1.058"], "the products' complex": ["O 1.259 0.316 1.446", "Si 2.244 0.148 0.129", "O 2.988 1.631 -0.012", "Si 2.040 2.988 -0.095", "O 1.045 2.906 1.224", "Si 0.132 1.529 1.472", "O -0.717 1.382 0.044", "Si 0.148 1.328 -1.341", "O 0.459 -2.483 0.422", "O 1.219 0.102 -1.185", "O 1.031 2.709 -1.396", "F -0.771 1.170 -2.610", "O -1.447 -0.968 1.738", "O -0.991 -2.179 -1.897", "O -3.025 -0.965 -0.516", "H 3.186 -0.956 0.194", "H 2.789 4.230 -0.207", "H -0.674 1.638 2.673", "H 0.460 -3.388 0.766", "H -0.178 -1.990 0.995", "H -1.932 -1.365 2.476", "H -2.094 -0.924 0.991", "H -0.414 -2.363 -1.114", "H -1.257 -3.050 -2.226", "H -2.336 -1.374 -1.099", "H -3.163 -0.074 -0.872"]}, "run_times": ["search by a learned potential (OrbMol-v2) plus a model of solvation (26 atoms): 779 s on 32 vCPUs (Intel Xeon).", "convergence of saddles, with the descents to their ends, by B3LYP-D4 in C-PCM water, in PySCF, 3 runs (26 atoms): 589 to 1,103 s each on 16 vCPUs (AMD EPYC, Intel Xeon).", "relaxation of the lowest candidates by B3LYP-D4 in C-PCM water, in PySCF, 6 runs (26 atoms): 81 to 674 s each on 16 vCPUs (AMD EPYC, Intel Xeon).", "vibrations by B3LYP-D4 in C-PCM water, in PySCF, 8 runs (26 atoms): 646 to 939 s each on 32 vCPUs (AMD EPYC, Intel Xeon).", "def2-TZVPD single points in PySCF, in four functionals in SMD water, and in ωB97M-V also in C-PCM and a vacuum, 8 runs (26 atoms): 615 to 988 s each on 8 vCPUs (AMD EPYC, Intel Xeon).", "search by a learned potential (OrbMol-v2) plus a model of solvation, 3 runs (11 to 15 atoms): 17 to 238 s each on 16 vCPUs (AMD EPYC, Intel Xeon).", "relaxation of the lowest candidates by B3LYP-D4 in C-PCM water, in PySCF, 2 runs (14 to 15 atoms): 42 to 135 s each on 8 vCPUs (AMD EPYC).", "vibrations by B3LYP-D4 in C-PCM water, in PySCF, 2 runs (14 to 15 atoms): 225 to 245 s each on 16 vCPUs (AMD EPYC).", "relaxation of the lowest candidates by B3LYP-D4 in C-PCM water, in PySCF, 3 runs (2 to 11 atoms): 12 to 117 s each on 4 vCPUs (AMD EPYC).", "vibrations by B3LYP-D4 in C-PCM water, in PySCF, 3 runs (2 to 11 atoms): 7 to 113 s each on 4 vCPUs (AMD EPYC).", "search by a learned potential (OrbMol-v2) plus a model of solvation, 2 runs (2 to 3 atoms): 10 to 11 s each on 4 vCPUs (AMD EPYC).", "def2-TZVPD single points in PySCF, in four functionals in SMD water, and in ωB97M-V also in C-PCM and a vacuum, 5 runs (2 to 15 atoms): 11 to 479 s each on 4 vCPUs (AMD EPYC)."]}